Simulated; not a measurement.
{"step": "Si–N + HCl → Si–Cl + H–N", "site": "one of the stack's own Si–N bonds", "place": "1.5 Å into the amorphous SiO₂ from interface 1, Si(001) under nitrided SiO₂", "stack": "nitrided SiO₂ on Si(001)", "series": ["the reactions of one bond (at Si131–N141, one of the stack's own Si–N bonds) in a stack of nitrided SiO₂ on Si(001), by the reagent"], "model": "The clean cell has 262 atoms and is 12.2 × 12.2 Å in the plane. It repeats 18 Å of Si and 12 Å of amorphous SiO₂, with no vacuum. In the plane the Si has r²SCAN's lattice constant (a = 5.444 Å). The film is one small, fully bonded network of about 2.3 g/cm³, which stands in for the glass. It has six N atoms near interface 1 and three near interface 2, but its band edges and permittivity are taken as the pure oxide's. The channel's atoms with one, two and three bonds to O or N number 4, 4 and 2 at interface 1, and 4, 6 and 1 at interface 2. The cell is one of 48 networks that were annealed by switching bonds under a model of springs, with five H atoms on chosen sorts of site. The learned potential PET-MAD relaxed the lowest, and r²SCAN chose among eight for a low energy, a clean gap, a small field in the channel and a usual density. The cell was aged until 47 anneals and pushes with PET-MAD proposed nothing that r²SCAN put 0.01 eV lower. r²SCAN then relaxed its atoms and its period. A real interface has many local structures, and this is only one.", "method": "Plane-wave PAW DFT in our DFT code, with waves that fade out about a cutoff of 510 eV and end at 561, the one k-point (¼, ¼, ¼) and 0.01 eV of Gaussian smearing. A model of springs sketched routes for this step, with its possible partners and the sides from which they meet. PET-MAD and another learned potential followed those, and proposed 2 routes. The meta-GGA r²SCAN took a single point at each one's top, and relaxed the ends of each, with all atoms free in a fixed lattice. It ran a climbing-image nudged elastic band of five inner images on 2 of them, and the one with about the lowest top is given, with a preference for the named bonds and for low ends. The screened hybrid HSE06 then relaxed that route's ends and band again. The values in the double range-separated hybrid HISS are single points on HSE06's structures. The values in r²SCAN+rVV10 and the GGA RPBE are single points on r²SCAN's structures. The periodic images of each stage's fitted dipole are removed by this study's own model of layered dielectrics. Every functional's start, top and end were solved with a search for lower electronic states. This is one step at one site of one model, and another mechanism can be lower. The energies have no vibrations, tunnelling or temperature.", "known_errors": "Against 10 measured activation energies of H₂'s reaction with dangling bonds and of the H's loss, with zero-point terms, HSE06 was 0.35 eV off on average (16% of their size). That missed our marks, but beat predicting no change between like cases. The others' mean misses were: HISS 0.36 eV (17%), r²SCAN 0.39 eV (18%). At the Si and Ge of a channel, its barriers counted from H₂ in the gas were on average 0.33 eV too low (21%), and its energies to free an H atom 0.48 eV too high (18%). Some of the measured barriers count from H₂ dissolved in the oxide, which could move that first error by 0.1 eV (6%) either way. Those are all in Si, SiGe, SiC or SiO₂, and no other material's, passivant's or step's energy was checked. In 162 cases drawn at random, a wider search from another seed found a top over 0.1 eV lower in r²SCAN for 11, by up to 1.05 eV (65% of its barrier). In 124 cases, VASP's r²SCAN barrier on the same structures differed by 0.01 eV on average (0.9%).", "notes": ["In HSE06 and r²SCAN an atom over 5 Å away moves by over 0.4 Å between the ends, so the energies may include a change in the stack itself."], "conventions": "The reaction energy is the end's less the start's. Each is this route's own local minimum, with the reactants or the products side by side, and their lowest form can lie well under it. Atoms keep their numbers in the clean stack, but for added ones and the site's own H, which follow those, and z runs across the layers. Each near atom is given in one periodic image, so a bond may cross the cell's edge. An IAO charge is an atom's charge in our DFT code's intrinsic atomic orbitals.", "bonds_in_HSE06": {"broken": ["Si131–N141", "Cl263–H264"], "formed": ["Si131–Cl263", "N141–H264"]}, "barrier_eV": {"HSE06": 2.82, "HISS": 3.02, "r²SCAN": 2.83, "r²SCAN+rVV10": 2.81, "RPBE": 2.76}, "reverse_barrier_eV": {"HSE06": 2.36, "HISS": 2.62, "r²SCAN": 2.3, "r²SCAN+rVV10": 2.28, "RPBE": 2.08}, "reaction_energy_eV": {"HSE06": 0.47, "HISS": 0.4, "r²SCAN": 0.52, "r²SCAN+rVV10": 0.52, "RPBE": 0.68}, "eV over the neutral site alone and HCl in the gas": {"start": {"HSE06": 1.02, "HISS": 0.89, "r²SCAN": 0.78, "r²SCAN+rVV10": 0.49, "RPBE": 1.69}, "top": {"HSE06": 3.84, "HISS": 3.91, "r²SCAN": 3.6, "r²SCAN+rVV10": 3.3, "RPBE": 4.45}, "end": {"HSE06": 1.49, "HISS": 1.29, "r²SCAN": 1.3, "r²SCAN+rVV10": 1.02, "RPBE": 2.37}}, "agreement_of_the_functionals": {"spread_of_the_barrier": "0.26 eV, or 9% of HSE06's barrier", "all_give_the_reaction_energy_one_sign": true}, "paths": {"HSE06": {"distance_along_it_angstrom": [0.0, 2.87, 5.79, 7.75, 8.58, 10.81, 13.34], "uncorrected_energy_eV": [0.0, 0.33, 2.82, 1.38, 1.3, 1.48, 0.46], "lengths_angstrom": {"Si131–N141": [1.82, 1.82, 1.94, 2.02, 2.02, 2.6, 3.57], "Si131–Cl263": [4.51, 4.04, 2.93, 3.41, 3.39, 2.12, 2.06], "N141–H264": [5.75, 3.46, 1.36, 1.04, 1.04, 1.03, 1.02], "Cl263–H264": [1.28, 1.28, 1.62, 3.61, 3.68, 3.73, 4.54]}}, "r²SCAN": {"distance_along_it_angstrom": [0.0, 2.8, 5.84, 7.82, 9.03, 11.08, 13.42], "uncorrected_energy_eV": [0.0, 0.3, 2.83, 1.38, 1.45, 1.32, 0.52], "lengths_angstrom": {"Si131–N141": [1.82, 1.83, 1.95, 2.04, 2.04, 2.97, 3.57], "Si131–Cl263": [4.55, 4.06, 2.99, 3.5, 3.19, 2.11, 2.07], "N141–H264": [5.75, 3.51, 1.36, 1.04, 1.04, 1.03, 1.03], "Cl263–H264": [1.28, 1.28, 1.65, 3.68, 3.55, 3.9, 4.53]}}}, "hydrogen's_vibrations_in_r²SCAN": {"moving_atoms_with_all_others_held": ["H264"], "harmonic_modes_per_cm": {"start": [335, 467, 2833], "top": ["1201i", 1165, 1412], "end": [481, 1253, 3265]}, "zero_point_energy_to_add_eV": {"barrier": {"H": -0.066, "D": -0.046}, "reverse_barrier": {"H": -0.15, "D": -0.106}, "reaction_energy": {"H": 0.084, "D": 0.06}}}, "rates": {"about": "Estimates as (kT/h) exp(−barrier/kT), with any zero-point term above, and with no entropy or tunnelling. They are for atoms that already lie as at that end, so the supply of a reactant isn't in them. A barrier under 0.15 eV has none, nor has a path with no top between its ends, or an end that is held or that lies over a dip. The isotope ratio is from the harmonic partition functions of the modes above. An error of 0.1 eV is a factor of 18 at 125 °C, and of 6 at 400 °C.", "forward at 125 °C": {"log10_per_second": {"HSE06": -21.9, "HISS": -24.5, "r²SCAN": -22.1, "r²SCAN+rVV10": -21.8, "RPBE": -21.2}, "spread_in_decades": 3.3, "rate_over_that_with_D_for_every_moving_H": 2.4}, "forward at 400 °C": {"log10_per_second": {"HSE06": -7.5, "HISS": -9.0, "r²SCAN": -7.5, "r²SCAN+rVV10": -7.4, "RPBE": -7.0}, "spread_in_decades": 2.0, "rate_over_that_with_D_for_every_moving_H": 1.9}, "reverse at 125 °C": {"log10_per_second": {"HSE06": -15.1, "HISS": -18.3, "r²SCAN": -14.3, "r²SCAN+rVV10": -14.0, "RPBE": -11.5}, "spread_in_decades": 6.8, "rate_over_that_with_D_for_every_moving_H": 4.1}, "reverse at 400 °C": {"log10_per_second": {"HSE06": -3.4, "HISS": -5.3, "r²SCAN": -2.9, "r²SCAN+rVV10": -2.8, "RPBE": -1.3}, "spread_in_decades": 4.0, "rate_over_that_with_D_for_every_moving_H": 2.4}}, "electrons_in_HSE06": {"gap of Si, eV": 1.13, "start": {"iao_charges": {"Cl263": -0.2, "H264": 0.22, "Si131": 1.27, "N141": -1.08}, "localised orbitals over the valence edge of Si": [{"eV": -3.11, "spin": "both", "filling": 1.0, "largest_shares": {"Cl263": 0.42}}]}, "top": {"iao_charges": {"Cl263": -0.32, "H264": 0.25, "Si131": 1.23, "N141": -0.98}}, "end": {"iao_charges": {"Cl263": -0.25, "H264": 0.33, "Si131": 1.17, "N141": -1.04}}}, "ends_in_HSE06": {"start": [{"atom": "Cl263", "bonds_angstrom": {"H264": 1.278}}, {"atom": "H264", "bonds_angstrom": {"Cl263": 1.278}}, {"atom": "Si131", "bonds_angstrom": {"O189": 1.633, "N140": 1.767, "N141": 1.818, "Si130": 2.442}, "bond_angles_degrees": [103.5, 104.2, 106.6, 111.0, 113.8, 117.5]}, {"atom": "N141", "bonds_angstrom": {"Si165": 1.741, "Si184": 1.794, "Si131": 1.818}, "bond_angles_degrees": [108.3, 121.6, 130.0]}], "end": [{"atom": "Cl263", "bonds_angstrom": {"Si131": 2.063}}, {"atom": "H264", "bonds_angstrom": {"N141": 1.023}}, {"atom": "Si131", "bonds_angstrom": {"O189": 1.608, "N140": 1.738, "Cl263": 2.063, "Si130": 2.402}, "bond_angles_degrees": [91.2, 97.0, 108.5, 110.4, 119.8, 129.9]}, {"atom": "N141", "bonds_angstrom": {"H264": 1.023, "Si165": 1.702, "Si184": 1.718}, "bond_angles_degrees": [101.5, 102.0, 154.2]}]}, "near_atoms_in_HSE06_angstrom": {"start": {"H264": [3.66, 0.22, 2.26], "N141": [-0.75, -0.46, -1.35], "Cl263": [3.95, 0.29, 1.02], "Si184": [-0.32, -1.87, -0.33], "Si131": [0.48, 0.81, -1.8], "O227": [-0.18, -1.35, 1.22], "O199": [-1.33, 1.52, 1.23], "Si176": [-0.02, 2.36, 0.77], "N140": [0.25, 2.35, -0.96], "O189": [1.9, 0.12, -1.39], "O246": [1.19, -2.31, -0.77], "Si165": [-2.29, 0.03, -2.01], "Si158": [2.29, -1.45, -1.59], "O230": [-2.56, 1.62, -1.64], "O248": [1.26, 1.84, 1.63], "N139": [-1.31, -3.35, -0.23], "O223": [-3.55, -0.81, -1.45], "O233": [-3.43, -1.71, 0.93], "O191": [3.82, -1.73, -1.18], "Si160": [0.49, 3.91, -1.81], "Si130": [0.65, 1.43, -4.16], "Si168": [2.34, 2.5, 2.63], "O208": [2.83, 1.28, 3.61], "O195": [1.88, 3.79, -2.63], "Si166": [2.99, -2.09, 3.8], "O250": [5.24, 0.49, -1.3], "O198": [3.52, 3.18, 1.78], "O194": [4.36, -1.55, 3.16], "N137": [4.48, 2.83, -2.61], "Si172": [5.53, 2.07, -1.44]}, "top, those over 0.1 Å from the start": {"H264": [0.0, 0.0, 0.0], "N141": [-0.69, -0.39, -1.1], "Cl263": [1.35, 0.18, 0.87], "Si184": [-0.35, -2.05, -0.29], "Si131": [0.55, 0.89, -1.86], "O227": [-0.44, -1.72, 1.3], "O199": [-1.05, 1.43, 1.45], "Si176": [0.1, 2.41, 0.84], "O189": [1.96, 0.1, -1.77], "Si165": [-2.26, 0.05, -1.88], "O248": [1.51, 2.73, 1.54], "N139": [-1.34, -3.5, -0.27], "O191": [3.78, -1.69, -1.0], "Si168": [2.6, 2.76, 2.69], "O208": [2.78, 1.36, 3.48], "O195": [1.87, 3.86, -2.54], "Si166": [3.02, -2.04, 3.67], "O250": [5.19, 0.51, -1.06], "O198": [3.95, 3.17, 1.92], "O194": [4.36, -1.43, 2.99]}, "end, those over 0.1 Å from the start": {"H264": [-1.24, -0.13, -0.27], "N141": [-1.39, -0.88, -0.96], "Cl263": [2.94, 1.58, -0.71], "Si184": [-0.54, -2.19, -0.25], "Si131": [1.22, 1.39, -1.85], "O227": [-0.24, -1.57, 1.25], "N140": [0.26, 2.54, -0.97], "O189": [1.12, -0.18, -1.49], "O246": [0.94, -2.57, -0.86], "Si165": [-2.59, -0.19, -1.96], "Si158": [1.99, -1.55, -1.57], "O230": [-2.66, 1.43, -1.58], "N139": [-1.46, -3.66, -0.1], "O223": [-4.04, -0.84, -1.61], "O233": [-3.6, -1.72, 0.83], "O191": [3.51, -1.48, -0.99], "Si160": [0.51, 4.13, -1.74], "Si130": [0.9, 1.65, -4.21], "O195": [1.92, 3.97, -2.53], "O250": [5.35, 0.48, -1.13], "O194": [4.33, -1.47, 3.02], "N137": [4.56, 2.92, -2.64]}}, "other_routes_in_r²SCAN": ["Its top lies 0.00 eV over the given one's, and in it Si131–N141 doesn't change as named, Si158–Cl263 also forms and Si131–Cl263 doesn't change as named."], "run_times": ["r²SCAN relaxation in our DFT code (262 atoms): 54 s on 16 vCPUs (AMD EPYC).", "r²SCAN single point with a search for lower states in our DFT code, 4 runs (262 to 264 atoms): 115 to 389 s each on 16 vCPUs (AMD EPYC, AMD EPYC 9755, Intel Xeon).", "sketches of the reaction's routes from a model of springs: 4 s on 2 vCPUs (Intel Xeon).", "searches for saddles and their ends with a learned potential, and not DFT (264 atoms): 61 s on one shared H100.", "r²SCAN single point in our DFT code, 2 runs (264 atoms): 37 to 42 s each on 16 vCPUs (AMD EPYC).", "r²SCAN relaxation of a reaction's end in our DFT code, 4 runs (264 atoms): 123 to 216 s each on 16 vCPUs (AMD EPYC, Intel Xeon).", "search of the reaction's routes with the learned potential PET-MAD (264 atoms): 918 s on 16 vCPUs (AMD EPYC).", "r²SCAN elastic band in our DFT code, 2 runs (264 atoms): 775 to 2,102 s each on 16 vCPUs (AMD EPYC, Intel Xeon).", "HSE06 relaxation in our DFT code (262 atoms): 19 s on one H200.", "HSE06 single point with a search for lower states in our DFT code (262 atoms): 33 s on one H200.", "HSE06 relaxation of a reaction's end in our DFT code, 2 runs (264 atoms): 270 to 432 s each on 16 vCPUs (AMD EPYC, Intel Xeon).", "HSE06 elastic band in our DFT code (264 atoms): 4,926 s on 32 vCPUs (Intel Xeon).", "HSE06 single point with a search for lower states in our DFT code, 3 runs (264 atoms): 37 to 49 s each on one H100.", "HISS single point with a search for lower states in our DFT code, 3 runs (264 atoms): 50 to 59 s each on one H100.", "HISS single point with a search for lower states in our DFT code (262 atoms): 62 s on one H200.", "RPBE single point with a search for lower states in our DFT code, 4 runs (262 to 264 atoms): 96 to 390 s each on 16 vCPUs (AMD EPYC, AMD EPYC 9755, Intel Xeon, Intel Xeon Platinum 8488C).", "r²SCAN+rVV10 single point with a search for lower states in our DFT code, 4 runs (262 to 264 atoms): 92 to 461 s each on 16 vCPUs (AMD EPYC, Intel Xeon).", "r²SCAN displacements of hydrogen in our DFT code, 3 runs (264 atoms): 239 to 273 s each on 16 vCPUs (Intel Xeon)."]}